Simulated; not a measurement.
{"formula": "MnTi2NbO8", "space_group": "Cmmm", "property": "relaxed structure and formation energy", "method": {"name": "r²SCAN+U (U = 1.7 eV on Mn and 1.4 eV on Ti)", "program": "dft", "known_error": "On oxides and halides with a U in our tests, it missed measured formation enthalpies by 0.03 eV per atom and volumes by 1% on average. Its competing phases and elements may have used any of our builds. Put on one zero, their energies agreed within 0.13 meV per atom in nine of ten, but about one magnetic run in fifty ended in another state."}, "notes": ["A learned potential took the relaxation's first steps, and DFT finished it. No distortion of lower symmetry was looked for, except any that an order of spins or orbitals brings, so the crystal may be unstable against one.", "The hull is built from a list of measured and predicted phases of these elements, in the same method. Most of those were relaxed by a learned potential and then loosely by DFT, which in a few left the potential's cell as it was.", "The energies of the metals with a U, and of O₂, F₂ and Cl₂, each have a shift that is fitted to measured formation enthalpies.", "A label such as O1 counts that element's sites, in the structure's order.", "The formation energy is relative to Mn's fitted energy, Ti's fitted energy, bcc Nb and O₂'s fitted energy.", "Our list of phases has no other structure of this formula, so none was compared.", "Its gap is called direct or indirect in the zone of the magnetic cell, which is twice as large as the crystal's primitive cell and folds its bands.", "In our tests on oxides, the gap in r²SCAN with a U missed measured ones by 0.5 eV on average, and was about as often too wide as too narrow.", "r²SCAN+U can choose the wrong magnetic order, or give one to a crystal that really has none."], "caution": "Some of these results are doubtful; see the notes after them.", "structure": {"cell": {"a": 6.571, "b": 6.671, "c": 5.94}, "sites": [["Mn", "2a", 0, 0, 0], ["Ti", "4l", 0, 0.5, 0.2397], ["Nb", "2d", 0, 0, 0.5], ["O", "4i", 0, 0.3151, 0], ["O", "4j", 0, 0.3041, 0.5], ["O", "8o", 0.1953, 0, 0.2485]], "relaxed_in": "r²SCAN+U (U = 1.7 eV on Mn and 1.4 eV on Ti)", "before_relaxation": {"source": "a calculated one from the Alexandria database", "space_group": "Cmmm", "cell": {"a": 6.665, "b": 6.761, "c": 5.986}, "sites": [["Mn", "2a", 0, 0, 0], ["Ti", "4l", 0, 0.5, 0.2398], ["Nb", "2d", 0, 0, 0.5], ["O", "4i", 0, 0.3159, 0], ["O", "4j", 0, 0.3055, 0.5], ["O", "8o", 0.1967, 0, 0.2488]]}}, "values": {"formation_energy_eV_per_atom": -2.932, "energy_above_hull_meV_per_atom": 21, "band_gap_eV": 1.42, "gap_is_direct": false, "least_direct_gap_eV": 1.49, "density_g_per_cm3": 4.74, "volume_Å3_per_atom": 10.85, "magnetic_order": "antiferromagnetic", "kind_of_order_is_decided_in_this_method": true, "net_moment_μB_per_formula_unit": 0.0, "dimensions_of_bonding": 3, "is_polar": false, "nearest_neighbours_Å": {"Ti–O": 1.88, "Mn–O": 1.96, "Nb–O": 1.97}, "neighbours": {"Mn": "6 O (4 at 1.96 and 2 at 2.10 Å) [MnO₆ octahedron, angles 82 to 98°]", "Ti": "6 O (2 at 1.88, 2 at 2.00 and 2 at 2.02 Å) [TiO₆ octahedron, angles 80 to 99°]", "Nb": "6 O (4 at 1.97 and 2 at 2.03 Å) [NbO₆ octahedron, angles 81 to 99°]", "O1": "2 Ti at 1.88 Å (98° apart) and 1 Mn at 2.10 Å", "O2": "2 Ti at 2.02 Å and 1 Nb at 2.03 Å", "O3": "1 Mn at 1.96 Å, 1 Nb at 1.97 Å and 1 Ti at 2.00 Å"}, "shortest_distances_of_other_pairs_Å": {"Ti–Ti": 2.85, "Mn–Nb": 2.97, "Mn–Ti": 3.58, "Ti–Nb": 3.63}, "lowest_mixture_of_other_formulas": [{"formula": "TiO2", "space_group": "I4_1/amd", "share_of_atoms": 0.5, "formation_energy_eV_per_atom": -3.301, "structure_is_from": "the Materials Project"}, {"formula": "MnNb2O6", "space_group": "Pbcn", "share_of_atoms": 0.375, "formation_energy_eV_per_atom": -2.861, "structure_is_from": "the Materials Project"}, {"formula": "MnO2", "space_group": "P4_2/mnm", "share_of_atoms": 0.125, "formation_energy_eV_per_atom": -1.836, "structure_is_from": "the Materials Project"}], "energy_above_that_mixture_meV_per_atom": 21}, "notes_on_the_results": {"notes": ["Through its 6 O, Mn shares edges with 2 Nb, and corners with 8 Ti. Through its 6 O, Ti shares edges with 2 Ti, and corners with 4 Mn and 4 Nb. Through its 6 O, Nb shares edges with 2 Mn, and corners with 8 Ti.", "The TiO₂ in the mixture lies 8 meV per atom below its usual form, which is in space group P4_2/mnm (COD 9001681).", "Occupations of the d shells' natural orbitals, out of 1 for each spin, with U = 1.7 eV on Mn and 1.4 eV on Ti: Mn, majority 0.99 × 3, 0.96, 0.45 and minority 0.24, 0.16, 0.07 × 2, 0.06; Ti, 0.31, 0.27, 0.16 × 2, 0.15 in both spins.", "The electrons with a U may settle in several states, and this is the lowest that a search found in this cell."]}, "run_times": {"relaxation_and_ground_state": ["The learned potential PET-OMat, first guess at the structure, which DFT may not use (12 atoms): 7 s on 4 vCPUs (Intel Xeon).", "r²SCAN+U single point, 8 runs (spin-polarised): from 12 s (12 atoms, 72 k-points) to 24 s (12 atoms, 288 k-points) on 4 vCPUs (AMD EPYC), summing to 2.1 min.", "r²SCAN+U single point, 6 runs (24 atoms, spin-polarised): from 8 s (72 k-points, light settings) to 17 s (144 k-points) on 16 vCPUs (AMD EPYC), summing to 67 s.", "r²SCAN+U search for the lowest filling of the orbitals, 2 runs (spin-polarised, light settings): 8 s (12 atoms, 3×3×3 k-mesh) and 14 s (24 atoms, 12 k-points) on 4 vCPUs (AMD EPYC).", "r²SCAN+U relaxation (12 atoms, 144 k-points, spin-polarised, 7 steps): 15 s on 16 vCPUs (AMD EPYC).", "r²SCAN+U single point with band energies, 3 runs (24 atoms, 144 k-points, spin-polarised): from 26 s (bands at 44 k-points) to 33 s (bands at 96 k-points) on 16 vCPUs (AMD EPYC), summing to 87 s.", "Together these used 56 vCPU-minutes."]}}